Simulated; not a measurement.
{"formula": "InNbS2", "space_group": "P6_3/mmc", "property": "band gap", "method": {"name": "HSE06, without phonons or spin–orbit coupling, but for the values that name the coupling", "program": "dft", "known_error": "In our tests HSE06 closed several narrow gaps, of up to 0.3 eV, and an optical one of 0.75 eV. A zero can also be false where the real crystal has a lower symmetry."}, "notes": ["The calculation keeps the crystal's symmetry, so it could miss a gap that needs orbitals or charges to order, or atoms to pair."], "structure": {"cell": {"a": 3.324, "c": 17.487}, "sites": [["In", "2a", 0, 0, 0], ["Nb", "2c", "1/3", "2/3", 0.25], ["S", "4e", 0, 0, 0.1609]], "relaxed_in": "r²SCAN", "starting_structure": "a calculated one from the Alexandria database"}, "values": {"band_gap_eV": 0.0, "band_gap_with_spin_orbit_eV": 0.0}, "ground_state": {"method": "r²SCAN", "program": "dft", "energy_above_hull_meV_per_atom": 0, "band_gap_eV": 0.0, "magnetic_order": "none"}, "notes_on_the_results": {"notes": ["When HSE06 is made self-consistent with spin–orbit coupling, there is still no gap."]}, "run_times": {"this_property": ["HSE06 single point with band energies (8 atoms, 128 k-points, bands at 6 k-points): 36 s on 16 vCPUs (Intel Xeon).", "HSE06 single point (8 atoms, 128 k-points): 15 s on 16 vCPUs (Intel Xeon).", "r²SCAN+SOC single point with band energies (8 atoms, 200 k-points, with a search for the band edges over many further k-points): 11 s on 16 vCPUs (Intel Xeon).", "HSE06+SOC single point with band energies (8 atoms, 128 k-points, bands at 1 k-point): 2.1 min on 16 vCPUs (Intel Xeon).", "Together these used 50 vCPU-minutes."]}}